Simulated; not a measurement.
{"series": "C2H5* → CH3* + CH2*, on the clean faces of conductors", "what_changes": "the face", "about": "These values are gathered from the members' own records, and the series may have further members that aren't given here. A pair of members is compared in the methods that have both. The methods disagree on it if two put it in opposite orders, each by more than any stated margin, and it's otherwise too close to tell if one is within that margin. Signs are counted likewise. A percentage is null where the mean size is within the margin. Agreement between methods doesn't show that they're right.", "quantities": [{"quantity": "the reaction's energy, in eV", "methods_and_checks": ["Plane-wave PAW DFT. rev-vdW-DF2 made the structures and vibrations, from starts that learned potentials proposed, and r²SCAN+rVV10, optB88-vdW and RPBE are single points on those structures. optB88-vdW is close kin to rev-vdW-DF2, so their agreement shows little, and RPBE has no dispersion, so it binds large fragments too weakly. A star marks what is adsorbed. Each fragment is alone in its cell on a clean face, where a film that grows is crowded and rough. Energies are electronic, with no zero-point energy unless they say so. Against 9 binding energies of H, O and small molecules on Ru, Rh and Ir, derived from measurements, the mean absolute error was 0.33 eV (29% of the mean size) in rev-vdW-DF2, 0.49 (43%) in r²SCAN+rVV10, 0.33 (29%) in optB88-vdW and 0.29 (25%) in RPBE. In rev-vdW-DF2, all of them were too strong. RPBE's error is mostly that of NH₃ and two alkanes, which it binds too weakly or not at all. In rev-vdW-DF2, 7 differences between them of over 0.2 eV (0.61 on average) were 25% off, and 100% had the right sign. So rev-vdW-DF2 missed our pass mark (0.2 eV and 25%, with differences under 50% off and 85% right in sign). Trends between faces are barely tested. No measured case had a halogen, a precursor or a large ligand, or was on Mo or a compound."], "members": [{"member": "Al₃Sc(111)", "rev-vdW-DF2": -0.26, "r²SCAN+rVV10": -0.33, "optB88-vdW": -0.3, "RPBE": -0.13}, {"member": "Al₃Ta(110)", "rev-vdW-DF2": 0.18, "r²SCAN+rVV10": 0.21, "optB88-vdW": 0.12, "RPBE": 0.23}, {"member": "Al₃Ti(110)", "rev-vdW-DF2": 0.15, "r²SCAN+rVV10": 0.12, "optB88-vdW": 0.11, "RPBE": 0.33}, {"member": "C49-TiSi₂(021)", "rev-vdW-DF2": -0.05, "r²SCAN+rVV10": -0.14, "optB88-vdW": -0.05, "RPBE": 0.09}, {"member": "C54-TiSi₂(111)", "rev-vdW-DF2": 0.29, "r²SCAN+rVV10": 0.28, "optB88-vdW": 0.32, "RPBE": 0.46}, {"member": "C54-TiSi₂(131)", "rev-vdW-DF2": -0.11, "r²SCAN+rVV10": -0.18, "optB88-vdW": -0.1, "RPBE": 0.03}, {"member": "Co(0001)", "rev-vdW-DF2": 0.04, "r²SCAN+rVV10": 0.28, "optB88-vdW": 0.09, "RPBE": 0.23}, {"member": "CoAl(110)", "rev-vdW-DF2": 0.01, "r²SCAN+rVV10": -0.18, "optB88-vdW": 0.13, "RPBE": 0.19}, {"member": "CoSi(100)", "rev-vdW-DF2": 0.26, "r²SCAN+rVV10": 0.21, "optB88-vdW": 0.25, "RPBE": 0.32}, {"member": "CoSi₂(110)", "rev-vdW-DF2": -0.23, "r²SCAN+rVV10": -0.39, "optB88-vdW": -0.21, "RPBE": -0.12}, {"member": "CoSi₂(111)", "rev-vdW-DF2": 0.17, "r²SCAN+rVV10": 0.04, "optB88-vdW": 0.2, "RPBE": 0.28}, {"member": "CsCl-type RuSi(110)", "rev-vdW-DF2": 0.66, "r²SCAN+rVV10": 0.6, "optB88-vdW": 0.85, "RPBE": 1.06}, {"member": "Cu(111)", "rev-vdW-DF2": 1.02, "r²SCAN+rVV10": 0.8, "optB88-vdW": 1.1, "RPBE": 1.22}, {"member": "D0₂₃-ZrAl₃(110)", "rev-vdW-DF2": -0.31, "r²SCAN+rVV10": -0.35, "optB88-vdW": -0.35, "RPBE": -0.27}, {"member": "HfN(100)", "rev-vdW-DF2": 0.42, "r²SCAN+rVV10": 0.14, "optB88-vdW": 0.29, "RPBE": 0.34}, {"member": "HfSi(210)", "rev-vdW-DF2": -0.07, "r²SCAN+rVV10": -0.15, "optB88-vdW": -0.01, "RPBE": 0.28}, {"member": "Ir(100)", "rev-vdW-DF2": -0.2, "r²SCAN+rVV10": -0.34, "optB88-vdW": -0.11, "RPBE": -0.01}, {"member": "Ir(111)", "rev-vdW-DF2": 0.11, "r²SCAN+rVV10": 0.05, "optB88-vdW": 0.16, "RPBE": 0.23}, {"member": "Ir(211)", "rev-vdW-DF2": -0.46, "r²SCAN+rVV10": -0.55, "optB88-vdW": -0.42, "RPBE": -0.41}, {"member": "IrAl(110)", "rev-vdW-DF2": 0.37, "r²SCAN+rVV10": 0.29, "optB88-vdW": 0.46, "RPBE": 0.48}, {"member": "IrSi(011)", "rev-vdW-DF2": 0.1, "r²SCAN+rVV10": -0.09, "optB88-vdW": 0.22, "RPBE": 0.24}, {"member": "MnP-type RhSi(011)", "rev-vdW-DF2": 0.3, "r²SCAN+rVV10": 0.25, "optB88-vdW": 0.31, "RPBE": 0.4}, {"member": "Mo(110)", "rev-vdW-DF2": -0.38, "r²SCAN+rVV10": -0.49, "optB88-vdW": -0.35, "RPBE": -0.28}, {"member": "Mo(111)", "rev-vdW-DF2": -0.1, "r²SCAN+rVV10": -0.12, "optB88-vdW": -0.08, "RPBE": -0.06}, {"member": "Mo(321)", "rev-vdW-DF2": -0.22, "r²SCAN+rVV10": -0.34, "optB88-vdW": -0.18, "RPBE": -0.14}, {"member": "Mo₃Si(110)", "rev-vdW-DF2": 0.3, "r²SCAN+rVV10": 0.31, "optB88-vdW": 0.3, "RPBE": 0.38}, {"member": "Mo₅Si₃(110)", "rev-vdW-DF2": -0.01, "r²SCAN+rVV10": -0.11, "optB88-vdW": 0.03, "RPBE": 0.18}, {"member": "NbSi₂(10-12)", "rev-vdW-DF2": -0.17, "r²SCAN+rVV10": -0.28, "optB88-vdW": -0.14, "RPBE": 0.01}, {"member": "Ni(111)", "rev-vdW-DF2": 0.04, "r²SCAN+rVV10": 0.05, "optB88-vdW": 0.13, "RPBE": 0.29}, {"member": "NiAl(100)", "rev-vdW-DF2": -0.59, "r²SCAN+rVV10": -0.64, "optB88-vdW": -0.67, "RPBE": -0.54}, {"member": "NiAl(110)", "rev-vdW-DF2": 0.75, "r²SCAN+rVV10": 0.45, "optB88-vdW": 0.91, "RPBE": 1.13}, {"member": "NiSi(010)", "rev-vdW-DF2": -0.39, "r²SCAN+rVV10": -0.57, "optB88-vdW": -0.39, "RPBE": -0.28}, {"member": "NiSi(111)", "rev-vdW-DF2": -0.32, "r²SCAN+rVV10": -0.5, "optB88-vdW": -0.31, "RPBE": -0.21}, {"member": "NiSi₂(111)", "rev-vdW-DF2": 0.46, "r²SCAN+rVV10": 0.42, "optB88-vdW": 0.45, "RPBE": 0.55}, {"member": "Ni₂Al₃(10-11)", "rev-vdW-DF2": -0.41, "r²SCAN+rVV10": -0.44, "optB88-vdW": -0.47, "RPBE": -0.45}, {"member": "Pt(111)", "rev-vdW-DF2": 0.23, "r²SCAN+rVV10": 0.13, "optB88-vdW": 0.28, "RPBE": 0.36}, {"member": "PtSi(011)", "rev-vdW-DF2": 0.33, "r²SCAN+rVV10": 0.22, "optB88-vdW": 0.36, "RPBE": 0.39}, {"member": "Rh(100)", "rev-vdW-DF2": -0.03, "r²SCAN+rVV10": -0.17, "optB88-vdW": 0.12, "RPBE": 0.2}, {"member": "Rh(111)", "rev-vdW-DF2": 0.04, "r²SCAN+rVV10": -0.12, "optB88-vdW": 0.26, "RPBE": 0.4}, {"member": "Rh(211)", "rev-vdW-DF2": -0.04, "r²SCAN+rVV10": -0.09, "optB88-vdW": -0.02, "RPBE": 0.01}, {"member": "RhAl(110)", "rev-vdW-DF2": 0.54, "r²SCAN+rVV10": 0.39, "optB88-vdW": 0.66, "RPBE": 0.8}, {"member": "Ru(0001)", "rev-vdW-DF2": -0.36, "r²SCAN+rVV10": -0.47, "optB88-vdW": -0.24, "RPBE": -0.11}, {"member": "Ru(10-11)", "rev-vdW-DF2": -0.52, "r²SCAN+rVV10": -0.63, "optB88-vdW": -0.39, "RPBE": -0.31}, {"member": "Ru(10-15)", "rev-vdW-DF2": -0.28, "r²SCAN+rVV10": -0.36, "optB88-vdW": -0.21, "RPBE": -0.18}, {"member": "RuAl(100)", "rev-vdW-DF2": 0.43, "r²SCAN+rVV10": 0.6, "optB88-vdW": 0.34, "RPBE": 0.4}, {"member": "RuAl(110)", "rev-vdW-DF2": 0.11, "r²SCAN+rVV10": 0.05, "optB88-vdW": 0.12, "RPBE": 0.18}, {"member": "ScSi(010)", "rev-vdW-DF2": 0.63, "r²SCAN+rVV10": 0.62, "optB88-vdW": 0.6, "RPBE": 0.66}, {"member": "TaSi₂(10-12)", "note": "CH2* moves an atom of the slab by 0.92 Å, so it doesn't simply lie on the face as that was cut.", "rev-vdW-DF2": -0.07, "r²SCAN+rVV10": -0.14, "optB88-vdW": -0.08, "RPBE": 0.15}, {"member": "TiN(100)", "rev-vdW-DF2": 1.28, "r²SCAN+rVV10": 1.29, "optB88-vdW": 1.3, "RPBE": 1.44}, {"member": "TiSi(210)", "rev-vdW-DF2": -0.02, "r²SCAN+rVV10": -0.04, "optB88-vdW": 0.04, "RPBE": 0.34}, {"member": "Ti₅Si₃(0001)", "note": "C2H5* has no spin in r²SCAN+rVV10, which would make the slab a stronger magnet. Its energy includes rev-vdW-DF2's change with spin less the clean slab's, of -0.03 eV. C2H5* had the program's warning on its electronic state: changed order, unconfirmed state. CH2* has no spin in r²SCAN+rVV10, which would make the slab a stronger magnet. Its energy includes rev-vdW-DF2's change with spin less the clean slab's, of -0.01 eV. CH2* had the program's warning on its electronic state: unconfirmed state. CH3* has no spin in r²SCAN+rVV10, which would make the slab a stronger magnet. Its energy includes rev-vdW-DF2's change with spin less the clean slab's, of -0.03 eV. CH3* had the program's warning on its electronic state: unconfirmed state.", "rev-vdW-DF2": -0.59, "r²SCAN+rVV10": -0.64, "optB88-vdW": -0.53, "RPBE": -0.32}, {"member": "W(110)", "rev-vdW-DF2": -0.6, "r²SCAN+rVV10": -0.73, "optB88-vdW": -0.55, "RPBE": -0.5}, {"member": "ZrSi₂(021)", "rev-vdW-DF2": -0.13, "r²SCAN+rVV10": -0.23, "optB88-vdW": -0.13, "RPBE": -0.01}, {"member": "hexagonal MoSi₂(10-11)", "rev-vdW-DF2": -0.24, "r²SCAN+rVV10": -0.37, "optB88-vdW": -0.21, "RPBE": -0.2}, {"member": "tetragonal MoSi₂(110)", "rev-vdW-DF2": -0.04, "r²SCAN+rVV10": -0.13, "optB88-vdW": 0.08, "RPBE": 0.2}, {"member": "tetragonal MoSi₂(112)", "rev-vdW-DF2": -0.01, "r²SCAN+rVV10": -0.11, "optB88-vdW": 0.0, "RPBE": 0.09}, {"member": "tetragonal WSi₂(112)", "note": "CH2* moves distant atoms of the slab by up to 0.41 Å, so its energy may include a change of the face itself.", "rev-vdW-DF2": -0.06, "r²SCAN+rVV10": -0.19, "optB88-vdW": -0.05, "RPBE": 0.05}, {"member": "β-Mo₂N(001)", "rev-vdW-DF2": -0.12, "r²SCAN+rVV10": -0.1, "optB88-vdW": -0.02, "RPBE": 0.15}, {"member": "γ-TiAl(110)", "rev-vdW-DF2": -0.17, "r²SCAN+rVV10": -0.24, "optB88-vdW": -0.15, "RPBE": 0.09}, {"member": "δ-Ni₂Si(100)", "rev-vdW-DF2": 0.41, "r²SCAN+rVV10": 0.32, "optB88-vdW": 0.43, "RPBE": 0.47}, {"member": "ε-TaN(10-11)", "rev-vdW-DF2": -0.38, "r²SCAN+rVV10": -0.45, "optB88-vdW": -0.47, "RPBE": -0.52}, {"member": "η₂-CuAl(001)", "rev-vdW-DF2": 0.05, "r²SCAN+rVV10": 0.14, "optB88-vdW": -0.07, "RPBE": 0.08}, {"member": "θ-CuAl₂(001)", "rev-vdW-DF2": -0.41, "r²SCAN+rVV10": -0.6, "optB88-vdW": -0.46, "RPBE": -0.37}, {"member": "θ-CuAl₂(101)", "rev-vdW-DF2": 0.41, "r²SCAN+rVV10": 0.29, "optB88-vdW": 0.39, "RPBE": 0.54}], "agreement": {"margin": 0.05, "all methods but RPBE": {"on_each_member's_sign": {"agree": 45, "disagree": 6, "too_close_to_tell": 13}, "on_each_pair's_order": {"agree": 1649, "disagree": 76, "too_close_to_tell": 291}}, "all methods": {"on_each_member's_sign": {"agree": 39, "disagree": 13, "too_close_to_tell": 12}, "on_each_pair's_order": {"agree": 1590, "disagree": 124, "too_close_to_tell": 302}}, "r²SCAN+rVV10 against rev-vdW-DF2": {"on_each_member's_sign": {"agree": 48, "disagree": 1, "too_close_to_tell": 15}, "on_each_pair's_order": {"agree": 1731, "disagree": 30, "too_close_to_tell": 255}, "mean_difference": -0.0811, "mean_absolute_difference_as_percent_of_the_mean_size": 34.4, "mean_absolute_difference_in_changes_between_members_as_percent_of_their_mean_size": 21.9}, "optB88-vdW against rev-vdW-DF2": {"on_each_member's_sign": {"agree": 49, "disagree": 0, "too_close_to_tell": 15}, "on_each_pair's_order": {"agree": 1748, "disagree": 19, "too_close_to_tell": 249}, "mean_difference": 0.0305, "mean_absolute_difference_as_percent_of_the_mean_size": 20.1, "mean_absolute_difference_in_changes_between_members_as_percent_of_their_mean_size": 18.6}, "RPBE against rev-vdW-DF2": {"on_each_member's_sign": {"agree": 43, "disagree": 4, "too_close_to_tell": 17}, "on_each_pair's_order": {"agree": 1689, "disagree": 52, "too_close_to_tell": 275}, "mean_difference": 0.137, "mean_absolute_difference_as_percent_of_the_mean_size": 50.8, "mean_absolute_difference_in_changes_between_members_as_percent_of_their_mean_size": 28.4}}}, {"quantity": "the barrier, as the rise from the reactants to the highest of them, the top and the products, in eV", "methods_and_checks": ["Plane-wave PAW DFT. rev-vdW-DF2 made the structures and vibrations, from starts that learned potentials proposed, and r²SCAN+rVV10, optB88-vdW and RPBE are single points on those structures. optB88-vdW is close kin to rev-vdW-DF2, so their agreement shows little, and RPBE has no dispersion, so it binds large fragments too weakly. A star marks what is adsorbed. Each fragment is alone in its cell on a clean face, where a film that grows is crowded and rough. Energies are electronic, with no zero-point energy unless they say so. Against 15 barriers of small molecules on Ru, Rh, Ir and NiAl, derived from measurements (three are those of functionals that match molecular beams, one of them RPBE), the mean absolute error was 0.41 eV (46% of the mean size) in rev-vdW-DF2, 0.50 (55%) in r²SCAN+rVV10, 0.35 (39%) in optB88-vdW and 0.16 (18%) in RPBE. On average rev-vdW-DF2 put the 7 from the gas 0.56 eV (77%) too low, the 5 splittings on the surface 0.29 eV (31%) too low and the 3 recombinations 0.28 eV (22%) too high. In rev-vdW-DF2, 29 differences between them of over 0.2 eV (0.87 on average) were 58% off, and 86% had the right sign. So rev-vdW-DF2 missed our pass mark (0.2 eV and 25%, with differences under 50% off and 85% right in sign). RPBE met it. Trends between faces are barely tested. No measured case had a halogen, a precursor or a large ligand, or was on Mo or a silicide."], "members": [{"member": "Al₃Sc(111)", "rev-vdW-DF2": 1.8, "r²SCAN+rVV10": 1.92, "optB88-vdW": 1.76, "RPBE": 1.81}, {"member": "Al₃Ta(110)", "rev-vdW-DF2": 2.0, "r²SCAN+rVV10": 2.07, "optB88-vdW": 2.0, "RPBE": 2.1}, {"member": "Al₃Ti(110)", "rev-vdW-DF2": 1.63, "r²SCAN+rVV10": 1.63, "optB88-vdW": 1.68, "RPBE": 1.9}, {"member": "C49-TiSi₂(021)", "rev-vdW-DF2": 2.08, "r²SCAN+rVV10": 2.22, "optB88-vdW": 2.12, "RPBE": 2.17}, {"member": "C54-TiSi₂(111)", "rev-vdW-DF2": 1.91, "r²SCAN+rVV10": 2.03, "optB88-vdW": 1.92, "RPBE": 2.01}, {"member": "C54-TiSi₂(131)", "rev-vdW-DF2": 1.08, "r²SCAN+rVV10": 1.14, "optB88-vdW": 1.12, "RPBE": 1.26}, {"member": "Co(0001)", "rev-vdW-DF2": 1.04, "r²SCAN+rVV10": 1.31, "optB88-vdW": 1.03, "RPBE": 1.11}, {"member": "CoAl(110)", "rev-vdW-DF2": 1.11, "r²SCAN+rVV10": 1.2, "optB88-vdW": 1.13, "RPBE": 1.2}, {"member": "CoSi(100)", "rev-vdW-DF2": 1.32, "r²SCAN+rVV10": 1.4, "optB88-vdW": 1.33, "RPBE": 1.38}, {"member": "CoSi₂(110)", "rev-vdW-DF2": 1.42, "r²SCAN+rVV10": 1.42, "optB88-vdW": 1.5, "RPBE": 1.52}, {"member": "CoSi₂(111)", "rev-vdW-DF2": 1.71, "r²SCAN+rVV10": 1.71, "optB88-vdW": 1.79, "RPBE": 1.81}, {"member": "CsCl-type RuSi(110)", "rev-vdW-DF2": 1.69, "r²SCAN+rVV10": 1.7, "optB88-vdW": 1.94, "RPBE": 2.06}, {"member": "Cu(111)", "rev-vdW-DF2": 1.55, "r²SCAN+rVV10": 1.52, "optB88-vdW": 1.58, "RPBE": 1.67}, {"member": "D0₂₃-ZrAl₃(110)", "rev-vdW-DF2": 1.77, "r²SCAN+rVV10": 1.83, "optB88-vdW": 1.78, "RPBE": 1.83}, {"member": "HfN(100)", "rev-vdW-DF2": 1.84, "r²SCAN+rVV10": 1.89, "optB88-vdW": 1.8, "RPBE": 1.97}, {"member": "HfSi(210)", "rev-vdW-DF2": 1.31, "r²SCAN+rVV10": 1.36, "optB88-vdW": 1.34, "RPBE": 1.52}, {"member": "Ir(111)", "rev-vdW-DF2": 1.4, "r²SCAN+rVV10": 1.41, "optB88-vdW": 1.5, "RPBE": 1.57}, {"member": "Ir(211)", "rev-vdW-DF2": 1.01, "r²SCAN+rVV10": 1.03, "optB88-vdW": 1.04, "RPBE": 1.08}, {"member": "IrAl(110)", "rev-vdW-DF2": 1.54, "r²SCAN+rVV10": 1.51, "optB88-vdW": 1.66, "RPBE": 1.7}, {"member": "IrSi(011)", "rev-vdW-DF2": 1.97, "r²SCAN+rVV10": 2.0, "optB88-vdW": 2.05, "RPBE": 2.13}, {"member": "MnP-type RhSi(011)", "rev-vdW-DF2": 2.22, "r²SCAN+rVV10": 2.33, "optB88-vdW": 2.29, "RPBE": 2.4}, {"member": "Mo(110)", "rev-vdW-DF2": 1.25, "r²SCAN+rVV10": 1.35, "optB88-vdW": 1.22, "RPBE": 1.26}, {"member": "Mo(111)", "rev-vdW-DF2": 1.07, "r²SCAN+rVV10": 1.17, "optB88-vdW": 1.07, "RPBE": 1.04}, {"member": "Mo(321)", "rev-vdW-DF2": 1.37, "r²SCAN+rVV10": 1.42, "optB88-vdW": 1.42, "RPBE": 1.49}, {"member": "Mo₃Si(110)", "rev-vdW-DF2": 1.89, "r²SCAN+rVV10": 2.01, "optB88-vdW": 1.98, "RPBE": 2.18}, {"member": "Mo₅Si₃(110)", "rev-vdW-DF2": 2.16, "r²SCAN+rVV10": 2.28, "optB88-vdW": 2.25, "RPBE": 2.52}, {"member": "NbSi₂(10-12)", "note": "The top moves an atom of the slab by 0.84 Å, so it doesn't simply lie on the face as that was cut.", "rev-vdW-DF2": 1.89, "r²SCAN+rVV10": 1.89, "optB88-vdW": 1.87, "RPBE": 1.98}, {"member": "Ni(111)", "rev-vdW-DF2": 0.95, "r²SCAN+rVV10": 1.1, "optB88-vdW": 0.97, "RPBE": 1.07}, {"member": "NiAl(100)", "rev-vdW-DF2": 1.72, "r²SCAN+rVV10": 1.81, "optB88-vdW": 1.72, "RPBE": 1.86}, {"member": "NiAl(110)", "rev-vdW-DF2": 1.4, "r²SCAN+rVV10": 1.27, "optB88-vdW": 1.53, "RPBE": 1.62}, {"member": "NiSi(010)", "rev-vdW-DF2": 2.13, "r²SCAN+rVV10": 2.24, "optB88-vdW": 2.17, "RPBE": 2.23}, {"member": "NiSi(111)", "rev-vdW-DF2": 2.23, "r²SCAN+rVV10": 2.33, "optB88-vdW": 2.28, "RPBE": 2.3}, {"member": "NiSi₂(111)", "rev-vdW-DF2": 2.62, "r²SCAN+rVV10": 2.78, "optB88-vdW": 2.64, "RPBE": 2.75}, {"member": "Ni₂Al₃(10-11)", "rev-vdW-DF2": 1.93, "r²SCAN+rVV10": 2.04, "optB88-vdW": 1.93, "RPBE": 1.94}, {"member": "Pt(111)", "rev-vdW-DF2": 1.62, "r²SCAN+rVV10": 1.62, "optB88-vdW": 1.72, "RPBE": 1.81}, {"member": "PtSi(011)", "rev-vdW-DF2": 2.59, "r²SCAN+rVV10": 2.66, "optB88-vdW": 2.63, "RPBE": 2.64}, {"member": "Rh(100)", "rev-vdW-DF2": 1.01, "r²SCAN+rVV10": 1.05, "optB88-vdW": 1.03, "RPBE": 1.08}, {"member": "Rh(111)", "rev-vdW-DF2": 0.98, "r²SCAN+rVV10": 0.97, "optB88-vdW": 1.12, "RPBE": 1.2}, {"member": "Rh(211)", "rev-vdW-DF2": 0.97, "r²SCAN+rVV10": 0.99, "optB88-vdW": 0.99, "RPBE": 1.03}, {"member": "RhAl(110)", "rev-vdW-DF2": 1.31, "r²SCAN+rVV10": 1.28, "optB88-vdW": 1.41, "RPBE": 1.5}, {"member": "Ru(0001)", "rev-vdW-DF2": 0.95, "r²SCAN+rVV10": 0.98, "optB88-vdW": 0.99, "RPBE": 1.09}, {"member": "Ru(10-11)", "rev-vdW-DF2": 0.92, "r²SCAN+rVV10": 0.98, "optB88-vdW": 0.94, "RPBE": 0.97}, {"member": "Ru(10-15)", "rev-vdW-DF2": 1.01, "r²SCAN+rVV10": 1.08, "optB88-vdW": 0.98, "RPBE": 1.03}, {"member": "RuAl(100)", "rev-vdW-DF2": 2.32, "r²SCAN+rVV10": 2.43, "optB88-vdW": 2.29, "RPBE": 2.38}, {"member": "RuAl(110)", "rev-vdW-DF2": 1.11, "r²SCAN+rVV10": 1.22, "optB88-vdW": 1.07, "RPBE": 1.11}, {"member": "ScSi(010)", "rev-vdW-DF2": 2.06, "r²SCAN+rVV10": 2.19, "optB88-vdW": 2.05, "RPBE": 2.09}, {"member": "TaSi₂(10-12)", "note": "CH2* moves an atom of the slab by 0.92 Å, so it doesn't simply lie on the face as that was cut.", "rev-vdW-DF2": 1.82, "r²SCAN+rVV10": 1.87, "optB88-vdW": 1.84, "RPBE": 1.82}, {"member": "TiN(100)", "rev-vdW-DF2": 2.31, "r²SCAN+rVV10": 2.61, "optB88-vdW": 2.42, "RPBE": 2.65}, {"member": "TiSi(210)", "rev-vdW-DF2": 1.43, "r²SCAN+rVV10": 1.51, "optB88-vdW": 1.45, "RPBE": 1.65}, {"member": "Ti₅Si₃(0001)", "note": "C2H5* has no spin in r²SCAN+rVV10, which would make the slab a stronger magnet. Its energy includes rev-vdW-DF2's change with spin less the clean slab's, of -0.03 eV. C2H5* had the program's warning on its electronic state: changed order, unconfirmed state. CH2* has no spin in r²SCAN+rVV10, which would make the slab a stronger magnet. Its energy includes rev-vdW-DF2's change with spin less the clean slab's, of -0.01 eV. CH2* had the program's warning on its electronic state: unconfirmed state. CH3* has no spin in r²SCAN+rVV10, which would make the slab a stronger magnet. Its energy includes rev-vdW-DF2's change with spin less the clean slab's, of -0.03 eV. CH3* had the program's warning on its electronic state: unconfirmed state. The top has no spin in r²SCAN+rVV10, which would make the slab a stronger magnet. Its energy includes rev-vdW-DF2's change with spin less the clean slab's, of -0.02 eV. The top had the program's warning on its electronic state: changed order, unconfirmed state.", "rev-vdW-DF2": 1.21, "r²SCAN+rVV10": 1.26, "optB88-vdW": 1.18, "RPBE": 1.22}, {"member": "W(110)", "rev-vdW-DF2": 1.15, "r²SCAN+rVV10": 1.25, "optB88-vdW": 1.13, "RPBE": 1.17}, {"member": "ZrSi₂(021)", "rev-vdW-DF2": 2.26, "r²SCAN+rVV10": 2.43, "optB88-vdW": 2.24, "RPBE": 2.32}, {"member": "hexagonal MoSi₂(10-11)", "rev-vdW-DF2": 2.08, "r²SCAN+rVV10": 2.18, "optB88-vdW": 2.1, "RPBE": 2.13}, {"member": "tetragonal MoSi₂(110)", "rev-vdW-DF2": 1.43, "r²SCAN+rVV10": 1.55, "optB88-vdW": 1.5, "RPBE": 1.58}, {"member": "tetragonal MoSi₂(112)", "rev-vdW-DF2": 2.5, "r²SCAN+rVV10": 2.6, "optB88-vdW": 2.56, "RPBE": 2.71}, {"member": "tetragonal WSi₂(112)", "note": "CH2* moves distant atoms of the slab by up to 0.41 Å, so its energy may include a change of the face itself.", "rev-vdW-DF2": 2.48, "r²SCAN+rVV10": 2.55, "optB88-vdW": 2.55, "RPBE": 2.69}, {"member": "β-Mo₂N(001)", "rev-vdW-DF2": 1.09, "r²SCAN+rVV10": 1.25, "optB88-vdW": 1.15, "RPBE": 1.26}, {"member": "γ-TiAl(110)", "note": "The minimum just after the top lies 0.23 eV below the products apart, so the way back from there is that much higher.", "rev-vdW-DF2": 1.17, "r²SCAN+rVV10": 1.16, "optB88-vdW": 1.25, "RPBE": 1.49}, {"member": "δ-Ni₂Si(100)", "rev-vdW-DF2": 1.0, "r²SCAN+rVV10": 1.02, "optB88-vdW": 1.03, "RPBE": 1.01}, {"member": "ε-TaN(10-11)", "rev-vdW-DF2": 1.29, "r²SCAN+rVV10": 1.39, "optB88-vdW": 1.23, "RPBE": 1.28}, {"member": "η₂-CuAl(001)", "rev-vdW-DF2": 2.33, "r²SCAN+rVV10": 2.35, "optB88-vdW": 2.36, "RPBE": 2.41}, {"member": "θ-CuAl₂(001)", "rev-vdW-DF2": 1.72, "r²SCAN+rVV10": 1.64, "optB88-vdW": 1.75, "RPBE": 1.87}, {"member": "θ-CuAl₂(101)", "rev-vdW-DF2": 1.98, "r²SCAN+rVV10": 2.06, "optB88-vdW": 1.99, "RPBE": 2.09}], "agreement": {"margin": 0.05, "all methods but RPBE": {"on_each_member's_sign": {"agree": 63, "disagree": 0}, "on_each_pair's_order": {"agree": 1715, "disagree": 38, "too_close_to_tell": 200}}, "all methods": {"on_each_member's_sign": {"agree": 63, "disagree": 0}, "on_each_pair's_order": {"agree": 1668, "disagree": 66, "too_close_to_tell": 219}}, "r²SCAN+rVV10 against rev-vdW-DF2": {"on_each_member's_sign": {"agree": 63, "disagree": 0}, "on_each_pair's_order": {"agree": 1771, "disagree": 14, "too_close_to_tell": 168}, "mean_difference": 0.0689, "mean_absolute_difference_as_percent_of_the_mean_size": 4.9, "mean_absolute_difference_in_changes_between_members_as_percent_of_their_mean_size": 13.6}, "optB88-vdW against rev-vdW-DF2": {"on_each_member's_sign": {"agree": 63, "disagree": 0}, "on_each_pair's_order": {"agree": 1774, "disagree": 6, "too_close_to_tell": 173}, "mean_difference": 0.0357, "mean_absolute_difference_as_percent_of_the_mean_size": 2.9, "mean_absolute_difference_in_changes_between_members_as_percent_of_their_mean_size": 10.2}, "RPBE against rev-vdW-DF2": {"on_each_member's_sign": {"agree": 63, "disagree": 0}, "on_each_pair's_order": {"agree": 1733, "disagree": 29, "too_close_to_tell": 191}, "mean_difference": 0.121, "mean_absolute_difference_as_percent_of_the_mean_size": 7.5, "mean_absolute_difference_in_changes_between_members_as_percent_of_their_mean_size": 18.4}}}]}